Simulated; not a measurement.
{"formula": "Ba2ZrTiO6", "space_group": "Fm-3m", "property": "core-level binding energy in X-ray photoemission", "of": {"line": "O 1s"}, "method": {"name": "HSE06 without the valence electrons' spin–orbit coupling, with a core electron taken out of one atom in a supercell of 80 atoms, and the valence electrons relaxed (ΔSCF)", "program": "dft", "known_error": "In our tests without moments, this calculation in HSE06 missed 25 measured lines of B to Ti by 0.45 eV on average, mostly on the low side."}, "notes": ["The hole leaves the supercell charged. The DFT code adds 0.39 eV for its periodic images, with the electrons' permittivity of 5.1 that it gives in r²SCAN.", "Counted from the valence band's top, an energy tells as much of that top as of the atom's charge, and a spectrum that is counted from the Fermi level would lie higher.", "The energies are the calculation's own, with no measured line to set their scale. In the supercell, the DFT code's search for a lower state of the electrons was off. Satellites, vibrations and surfaces are left out.", "The remaining notes are on the crystal's structure and ground state.", "The gap in r²SCAN is typically 20 to 30% too narrow, by our tests."], "values": {"binding_energy_from_the_valence_band_top_eV": 526.14, "counted_from": "the valence band's top"}, "structure": {"cell": {"a": 8.191}, "sites": [["Ba", "8c", 0.25, 0.25, 0.25], ["Zr", "4a", 0, 0, 0], ["Ti", "4b", 0.5, 0.5, 0.5], ["O", "24e", 0.2573, 0, 0]], "relaxed_in": "r²SCAN", "starting_structure": "a calculated one from the Open Quantum Materials Database"}, "ground_state": {"method": "r²SCAN", "program": "dft", "energy_above_hull_meV_per_atom": 1, "magnetic_order": "none"}, "notes_on_the_results": {"notes": ["The same calculation in plain r²SCAN gives 527.50 eV. Part of that difference is the core's own, and alike in all of the element's crystals."]}, "run_times": {"this_property": ["HSE06 single point (10 atoms, 32 k-points): 8 s on 16 vCPUs (AMD EPYC).", "r²SCAN DFPT permittivity and Born charges with their ground state (10 atoms, 5×5×5 k-mesh, further k-points of its own for the field's response): 14 s on 4 vCPUs (AMD EPYC).", "pydefect, image-charge correction: 2 s on 4 vCPUs (Intel Xeon).", "HSE06 ΔSCF core-level binding energy from a ground state and a spin-polarised core-hole run (80 atoms, 4 k-points): 10 min on 32 vCPUs (AMD EPYC).", "r²SCAN single point (10 atoms, 32 k-points): 5 s on 4 vCPUs (AMD EPYC).", "r²SCAN ΔSCF core-level binding energy from a ground state and a spin-polarised core-hole run (80 atoms, 4 k-points): 54 s on 16 vCPUs (AMD EPYC).", "Together these used 5.6 vCPU-hours."]}}